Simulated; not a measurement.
{"formula": "Pd9GaSb2", "space_group": "P4/mmm", "property": "electric field gradients and quadrupole couplings", "method": {"name": "r²SCAN", "program": "our DFT code", "known_error": "In our tests on 74 crystals, 83 quadrupole couplings of various elements lay typically 10% from the measured ones, and within 25% four times in five, though small ones can be far off."}, "notes": ["The gradients are for atoms at rest. Vzz is the tensor's principal value of largest size. A coupling is the size of eQVzz/h, for the isotope's tabulated quadrupole moment Q (Stone, IAEA, INDC(NDS)-0833, 2021). A site's number counts its element's sites in the structure's order.", "Spin–orbit coupling is left out, which can move the gradients at and beside Sb. In our tests it moved some heavy elements' by next to nothing, and Bi's in Bi₂Se₃ by over half.", "At Pd1, Pd2, Pd3 and Pd4, a coarser mesh of k-points may change the gradient by up to a quarter, or by 0.04 × 10²¹ V/m² where it is small."], "caution": "Some of these results are doubtful; see the notes after them.", "structure": {"cell": {"a": 3.986, "c": 11.855}, "sites": [["Pd", "1a", 0, 0, 0], ["Pd", "2e", 0, 0.5, 0.5], ["Pd", "2g", 0, 0, 0.3322], ["Pd", "4i", 0, 0.5, 0.16], ["Ga", "1c", 0.5, 0.5, 0], ["Sb", "2h", 0.5, 0.5, 0.3252]], "relaxed_in": "r²SCAN", "starting_structure": "a calculated one from the Alexandria database"}, "values": {"sites": {"Pd1": {"Vzz_1e21_V_per_m2": -6.3, "asymmetry": 0.0, "isotope": "105Pd", "quadrupole_coupling_size_MHz": 100, "highest_NQR_line_MHz": 30.1}, "Pd2": {"Vzz_1e21_V_per_m2": -8.97, "asymmetry": 0.11, "isotope": "105Pd", "quadrupole_coupling_size_MHz": 143, "highest_NQR_line_MHz": 42.9}, "Pd3": {"Vzz_1e21_V_per_m2": -9.12, "asymmetry": 0.0, "isotope": "105Pd", "quadrupole_coupling_size_MHz": 146, "highest_NQR_line_MHz": 43.7}, "Pd4": {"Vzz_1e21_V_per_m2": -8.14, "asymmetry": 0.13, "isotope": "105Pd", "quadrupole_coupling_size_MHz": 130, "highest_NQR_line_MHz": 38.9}, "Ga": {"Vzz_1e21_V_per_m2": 0.0}, "Sb": {"Vzz_1e21_V_per_m2": 2.22, "asymmetry": 0.0, "Vzz_axis": "along c", "isotope": "121Sb", "quadrupole_coupling_size_MHz": 29.2, "highest_NQR_line_MHz": 8.75}}}, "ground_state": {"method": "r²SCAN", "program": "our DFT code", "energy_above_hull_meV_per_atom": 36, "magnetic_order": "none"}, "notes_on_the_results": {"notes": ["At Sb, a coarser mesh of k-points changes the gradient by 17%.", "By Löwdin's projections, Sb's p orbital along the axis of Vzz holds 1.01 electrons, and the two across it 1.04 each on average. These counts move charge from anions to cations, so they compare only between sites with like neighbours, and to about 0.03 electron. In our tests an imbalance of under 0.2 electron followed the gradient poorly.", "At Ga, Vzz is under 0.005 in size, and is counted as zero.", "The gradient at Pd1, Pd2, Pd3 and Pd4 is what is left of large parts that cancel. In our repeats of gradients over 0.3 × 10²¹ V/m² that passed our other checks, our DFT code's and VASP's sizes differed by over a quarter at 3 of 36 sites of Pd and 12 of 55 of Pt."]}, "run_times": {"this_property": ["Our DFT code, r²SCAN single point with electric field gradients (12 atoms, 968 k-points): 11 s on 16 vCPUs (AMD EPYC).", "Our DFT code, r²SCAN single point with electric field gradients (12 atoms, 486 k-points): 29 s on 4 vCPUs (AMD EPYC).", "Our DFT code, r²SCAN single point (12 atoms, 486 k-points): 40 s on 4 vCPUs (AMD EPYC).", "Together these used 7.5 vCPU-minutes."]}}